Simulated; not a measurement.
{"fragment": "Mo(NH3)(PF3)2", "formula": "MoP2H3NF6", "face": "β-Mo₂N(001)", "about": "Part of a network of reactions for the thermal atomic layer deposition of Mo2N on itself. The slab was cut from the crystal at rev-vdW-DF2's lattice (a = 4.244, c = 7.987 Å), and is 10.3 Å thick, with its lowest 67% of atoms held and Mo and N outermost. In rev-vdW-DF2 it had the lowest surface energy of 12 endings with the film's own formula, of 8 low-index faces that aren't polar, each in its smallest cell. In rev-vdW-DF2's tests of this slab with Cl, CO and an adatom, a finer k-mesh than the energies' moved an energy of adsorption by up to 0.03 eV (1.3%), a wider cell (where the site was the same) by 0.01 eV (0.4%), and more held layers by 0.01 eV (0.6%), where the percentages are of those energies' mean size. In rev-vdW-DF2 3.5% of the bulk crystal's phonon modes are imaginary, down to 125i cm⁻¹, so it may distort, though this slab didn't. By that functional's static energies this ending would take up more N wherever the film is stable, so a lone fragment here binds to a face that would probably be partly covered. Vibrations are taken on a rigid slab, so by the reduced mass the stretch of a bond to one of its N, other than H's, can be a quarter or more too low. The film is taken to be this form of the crystal, though it may grow in another, or be amorphous.", "method": "Plane-wave PAW DFT. rev-vdW-DF2 made the structures and vibrations, from starts that learned potentials proposed, and r²SCAN+rVV10, optB88-vdW and RPBE are single points on those structures. optB88-vdW is close kin to rev-vdW-DF2, so their agreement shows little, and RPBE has no dispersion, so it binds large fragments too weakly. A star marks what is adsorbed. Each fragment is alone in its cell on a clean face, where a film that grows is crowded and rough. Energies are electronic, with no zero-point energy unless they say so. The slab is Mo108N54, with its lowest 108 atoms held, in a cell of 1.62 nm² by 27.5 Å, with a dipole correction. Its k-mesh is 2×2 shifted for structures and 2×2 shifted for energies, which are extrapolated from a Gaussian smearing of 0.2 eV. Each energy had a search for lower electronic states. rev-vdW-DF2's also tested for a magnet, and the other methods have spin only where it found one. Free molecules and solids were relaxed in rev-vdW-DF2 too, in cells and meshes of their own, and each method has one cutoff for them and the slab. Atoms count as bonded within 1.22 times the sum of their covalent radii plus 0.1 Å, and hollows of different stacking aren't told apart. Wavenumbers are with the slab held still, so by the reduced mass the stretch of a bond to one of its atoms is too low, by up to about half where that atom is much the lighter.", "search": "The learned potential PET-MAD relaxed 112 starts, which were made by docking it at random sites. It then tried 96 changes to the lowest. Another learned potential relaxed 144 more starts. DFT relaxed 4 of the proposed structures.", "known_errors": ["Against 9 binding energies of H, O and small molecules on Ru, Rh and Ir, derived from measurements, the mean absolute error was 0.33 eV (29% of the mean size) in rev-vdW-DF2, 0.49 (43%) in r²SCAN+rVV10, 0.33 (29%) in optB88-vdW and 0.29 (25%) in RPBE. In rev-vdW-DF2, all of them were too strong. RPBE's error is mostly that of NH₃ and two alkanes, which it binds too weakly or not at all. In rev-vdW-DF2, 7 differences between them of over 0.2 eV (0.61 on average) were 25% off, and 100% had the right sign. So rev-vdW-DF2 missed our pass mark (0.2 eV and 25%, with differences under 50% off and 85% right in sign). Trends between faces are barely tested. No measured case had a halogen, a precursor or a large ligand, or was on Mo or a compound.", "In all 26 whole reactions that were checked against tabulated enthalpies (of metal halides, carbonyls and RuO₄), all four methods put the way from the gaseous precursor to the film too far uphill, by a mean 1.6 to 1.9 eV a molecule (47% to 57% of the mean size). Their spread doesn't show this error, and how it's shared among the steps is unknown.", "A random 75 early fragments were searched again, about three times as hard and from another seed. In rev-vdW-DF2 that found a state over 0.1 eV lower (3% of a mean formation energy) in 6 of them, by at most 0.8 eV. The larger ones among them had had about 50 to 65 starts on PET-MAD, where later ones have 112."], "first_starts_that_became_something_else_on_PET-MAD": {"Mo(NH3)(PF2)(PF3)* + F*": 20, "Mo(NH3)(PF)(PF3)* + 2 F*": 9, "Mo(NH3)(PF2)2* + 2 F*": 7, "Mo(NH3)(PF2)F(PF3)*": 7, "others": 25}, "formation_energy_eV": {"reaction": "Mo(solid) + 6 HF(g) + 2 PH3(g) + NH3(g) → Mo(NH3)(PF3)2* + 6 H2(g)", "rev-vdW-DF2": -5.48, "r²SCAN+rVV10": -6.33, "optB88-vdW": -5.91, "RPBE": -2.56, "range": "3.77 eV, 74% of their mean size (0.85 eV without RPBE)", "signs": "agree"}, "in_rev-vdW-DF2": {"bonded": "Mo to 3 Mo and 1 N; F to 1 Mo (×3); P to 1 Mo; P to 2 Mo", "bonds_to_the_slab_Å": {"Mo1–N(s)": [2.08], "Mo1–Mo(s)": [2.35, 2.82, 2.99], "F2–Mo(s)": [2.29], "P3–Mo(s)": [3.09], "F5–Mo(s)": [2.36], "P7–Mo(s)": [2.27, 3.03], "F9–Mo(s)": [2.39]}, "own_bonds_Å": {"Mo1–P3": 2.28, "F2–P3": 1.73, "P3–F4": 1.64, "P3–F5": 1.7, "Mo1–P7": 3.08, "F6–P7": 1.65, "P7–F8": 1.63, "P7–F9": 1.73, "Mo1–N10": 2.27}, "bader_charge_e": -0.78, "bader_charges_e": {"Mo1": 0.67, "F2": -0.79, "P3": 1.64, "F4": -0.79, "F5": -0.79, "F6": -0.82, "P7": 1.58, "F8": -0.8, "F9": -0.8, "N10": -1.06}, "work_function_eV": {"clean": 4.16, "with_it": 4.0}, "d_band_centre_of_the_bonded_atoms_when_clean_eV": -0.32, "largest_move_of_a_slab_atom_Å": 0.35, "wavenumbers_cm-1": "46 62 67 82 92 99 106 116 137 141 154 172 177 201 215 219 244 274 306 323 339 357 383 450 466 477 498 547 567 625 644 694 712 1202 1595 1602 3328 3423 3439", "poses_and_their_eV_above_it_on_the_structures_mesh": [["Mo to 3 Mo and 1 N; F to 1 Mo (×3); P to 1 Mo; P to 2 Mo", 0.0], ["Mo to 4 Mo and 1 N; F to 1 Mo (×4); P to 1 Mo (×2)", 0.01]], "structure_Å": "Mo1 0.00 0.00 1.60; F2 -1.88 2.96 1.97; P3 -1.83 1.24 2.16; F4 -2.03 1.42 3.78; F5 -3.52 1.27 1.97; F6 0.69 -2.51 2.73; P7 2.07 -2.26 1.85; F8 2.94 -2.00 3.21; F9 2.40 -3.95 1.94; N10 0.91 0.52 3.61; H11 0.22 0.78 4.33; H12 1.52 1.32 3.46; H13 1.49 -0.24 3.98; Mo(s) 0.17 1.42 -0.27; N(s) 0.11 -0.85 -0.29; Mo(s) -2.05 -0.73 -0.20; Mo(s) 2.29 -1.01 -0.04; Mo(s) -1.95 3.46 -0.26; Mo(s) -4.07 1.38 -0.32; Mo(s) 0.16 -2.91 -0.40; Mo(s) 2.27 -4.94 -0.24"}, "doubts": ["Some of these results are doubtful; see the notes after them."], "notes_on_the_results": {"doubts": ["In DFT 2 of its 4 starts didn't stay whole, and the lowest of those became Mo(NH3)(PF3)* + PF* + 2 F*, so this minimum may be a high and short-lived one, whose energy is no guide to how strongly the face binds it."]}, "run_times": ["a search for a fragment's poses with the learned potential PET-MAD (175 atoms): 3,517 s on 16 vCPUs (AMD EPYC).", "relaxations with a learned potential, and not DFT (175 atoms): 31 s on one shared H100.", "rev-vdW-DF2 relaxation of a slab, 5 runs (162 to 175 atoms): 446 to 1,844 s each on 16 vCPUs (AMD EPYC, Intel Xeon).", "rev-vdW-DF2 single point on a slab, with a search for lower electronic states, 4 runs (162 to 175 atoms): 73 to 818 s each on 16 vCPUs (AMD EPYC, Intel Xeon).", "r²SCAN+rVV10 single point on a slab, with a search for lower electronic states, 2 runs (162 to 175 atoms): 229 to 553 s each on 16 vCPUs (AMD EPYC, Intel Xeon).", "optB88-vdW single point on a slab, with a search for lower electronic states, 2 runs (162 to 175 atoms): 88 to 178 s each on 16 vCPUs (AMD EPYC, Intel Xeon).", "RPBE single point on a slab, with a search for lower electronic states, 2 runs (162 to 175 atoms): 68 to 133 s each on 16 vCPUs (AMD EPYC, Intel Xeon).", "rev-vdW-DF2 force constants of an adsorbate by finite differences in the DFT code, 3 runs (175 atoms): 1,281 to 4,386 s each on 16 vCPUs (AMD EPYC, Intel Xeon)."]}